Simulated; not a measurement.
{"property": "hyperfine couplings of a paramagnetic defect, as ESR and ENDOR would see them", "host": "wurtzite AlN", "formula": "AlN", "defect": "Hf on a site of Al next to Hf on a site of Al", "symbol": "Hf_Al–Hf_Al", "charge": -1, "spin_S": "1/2", "method": "Every coupling is calculated by DFT, and not measured, in the plane-wave PAW program VASP 6.6.1 (a patched build), with the tensors as in Szász, Hornos, Marsman and Gali (Phys. Rev. B 88, 075202). Each is under its method's name: the screened hybrid HSE06; DD-PBE0, an unscreened hybrid with a share of 1/ε∞ = 0.236 of exact exchange (with ε∞ from r²SCAN in our DFT code); the meta-GGA r²SCAN; or the GGA PBEsol. With less exact exchange a trapped carrier tends to spread further. The cell has 160 sites, on r²SCAN's lattice from our DFT code, with the Γ point alone, a cutoff of 400 eV and the PAW files Al_GW, Hf_sv and N. The starting structure and the spin came from an earlier search over sites, shapes and spins, in r²SCAN and HSE06 in our DFT code. HSE06 relaxed it at that spin, aiming at forces under 0.05 eV/Å. Each method was then made self-consistent at that one structure and spin, from HSE06's orbitals. To show the one k-point's error, which is probably smaller in the hybrids, PBEsol was also run on a 2×2×2 Monkhorst–Pack mesh. The contact term includes VASP's perturbative term for the core's polarisation at N, which VASP finds with a GGA's potential in every method. It leaves out the frozen core's polarisation at Al and Hf. No quadrupole coupling is given for Hf, as the field gradient there depends too much on the PAW file or on spin–orbit coupling. The calculation is scalar-relativistic, with no spin–orbit coupling, and so has no g shift and no orbital term. It has no vibrations either. Nuclear spins, moments and abundances are from EasySpin's table, after Stone (IAEA INDC(NDS)-0658 and 0650).", "lab_check": "Couplings of a host's own d metal, or of a guest like it, with spin in its d shell are hardly checked, and may be as poor as those of other transition metals. For transition-metal guests' own nuclei, the method missed its check against 28 measured couplings: HSE06's median error in a coupling's size was 39%, with 8 within 30%. DD-PBE0's was 39%, r²SCAN's 51% and PBEsol's 48%. Even the 16 d³ and d⁵ ions of V to Fe, which have little orbital moment, were all too small in size in HSE06, by 30 to 57%. The 5 d⁷ and d⁸ ions of Co, Ni and Cu, whose orbital term is left out, were all too large, by 15 to 216%. For nuclei other than transition-metal guests' own, the method passed its check against 73 measured couplings of 45 centres: HSE06's median error in a coupling's size was 7%, with 65 within 30%. DD-PBE0's was 7%, r²SCAN's 10% and PBEsol's 19%. HSE06's median error in 16 measured quadrupole couplings' sizes was 8%, and 58 of 71 centres had the point group of their source's model. Signs weren't checked, and many of the measured values were read from abstracts or from others' tables. Another 8 measured centres have no finished calculation.", "known_error": "In tests in HSE06 on a few centres, the largest coupling of the atom with the most spin changed by up to 7% in a cell twice as large (5 centres, in SiC, AlN, Si₃N₄ and HfO₂), by up to 3% with a higher cutoff and finer grids (9 centres), and by under 1% when relaxed further (10). In the first two of those tests, weaker couplings changed by up to 11% and 6%. All of those were at the Γ point. For five more centres in smaller cells of InGaZnO₄, In₂O₃ and ZnO, three of them at a mean-value point, the higher cutoff and finer grids changed none by over 4%. In narrower gaps the spin reaches further, and the errors are larger: for Se⁺ in Si, in PBEsol, 512 sites on a mesh changed the nearest Si's coupling by about 20%, and a weaker one by over a factor of two. Each PAW file was tested on a few small radicals or free ions, against all-electron X2C in PySCF in the same functional, with the coupling's operator by our own code. Each isotope below has VASP's error in a for the worst test with s-like spin, and for the worst with pure p or d spin, whose a comes from polarisation alone, where there was such a test. Those errors are percentages of the all-electron HSE06 value, and a positive one lies on the side away from zero. With p or d spin, much of r²SCAN's and PBEsol's difference from HSE06 in a is this error in the core's treatment, so b and the atoms' spins compare the functionals more fairly. The field gradients weren't tested in that way. Quadrupole couplings of B, Zn, Ga, Ge and In may be somewhat off. Searching 61 defects again, with three times the random moves, found a lower state at 7 of their 183 stable charges (4%).", "definitions": "Couplings are for H = S·A·I, with the state's whole spin S, and include the sign of the isotope's magnetic moment. The isotropic part a is the contact term. The axial part b is half of the dipolar principal value of largest size, so an axial tensor has a + 2b along its axis and a − b across it. At g = 2, 28.0 MHz splits a line by 1 mT. Vzz is the electric field gradient's principal value of largest size, and η is |Vxx − Vyy|/|Vzz|. In the methods other than HSE06, b and Vzz are from the principal values whose axes lie nearest to HSE06's. An atom's spin is the net spin, in electrons, of all the space that is nearer to it than to any other atom, so a vacancy's is shared among its neighbours. The parts by angular momentum are those within its PAW sphere, which misses much of a diffuse orbital and can take in some of a neighbour's. Places are in Å from the defect's middle. They and the axes are in the Cartesian frame of the primitive cell below. A small v is a vacancy.", "notes": ["Spin lies in the d shell of Hf. Except in high-spin d⁵ and octahedral d³, the missing orbital term can change its couplings by up to a factor of three, or even their sign.", "The quadrupole coupling of Al may be somewhat too small, through its PAW file."], "structure_in_HSE06": {"in_words": "One Hf lies on a 4-fold site of Al, with 5 N at 2.04 to 2.93 Å. One Hf lies on a 4-fold site of Al, with 5 N at 2.03 to 2.94 Å. Those two atoms are 2.84 Å apart.", "atoms_as_element_x_y_z_spin": ["Hf -0.71 -1.23 0.00 0.25", "Hf 0.71 1.23 0.00 0.25", "N 2.53 0.51 -0.56 0.02", "N 0.82 -2.45 -0.56 0.02", "N -1.21 0.71 -0.62 0.06", "N 0.69 1.44 2.12 0.04", "N -0.90 -1.32 2.12 0.04", "N -2.61 -2.23 -0.53 0.01", "N 0.64 3.37 -0.52 0.01"]}, "spin_on_all_atoms_by_element": {"HSE06": {"Al": 0.23, "Hf": 0.5, "N": 0.27}, "DD-PBE0": {"Al": 0.23, "Hf": 0.5, "N": 0.27}, "r²SCAN": {"Al": 0.23, "Hf": 0.49, "N": 0.29}, "PBEsol": {"Al": 0.23, "Hf": 0.5, "N": 0.27}, "PBEsol on the mesh": {"Al": 0.24, "Hf": 0.49, "N": 0.27}}, "isotopes": {"¹⁷⁷Hf": {"I": "7/2", "γ/2π_MHz/T": 1.728, "Q_barn": 3.37, "natural_abundance_percent": 18.6, "tests_on_radicals": {"with pure d spin": "none", "with s-like spin": {"all_electron_a_in_HSE06_MHz": 511, "VASP's_error_percent": {"HSE06": 10, "r²SCAN": 10, "PBEsol": 12}}, "VASP's_error_in_b_in_HSE06_percent": -7}}, "²⁷Al": {"I": "5/2", "γ/2π_MHz/T": 11.103, "Q_barn": 0.1466, "natural_abundance_percent": 100.0, "tests_on_radicals": {"with s-like spin": {"all_electron_a_in_HSE06_MHz": 640, "VASP's_error_percent": {"HSE06": -1, "r²SCAN": -5, "PBEsol": 0}}, "with pure p spin": {"all_electron_a_in_HSE06_MHz": -118, "VASP's_error_percent": {"HSE06": 4, "r²SCAN": 11, "PBEsol": -4}}, "VASP's_error_in_b_in_HSE06_percent": 0}}, "¹⁴N": {"I": "1", "γ/2π_MHz/T": 3.078, "Q_barn": 0.02044, "natural_abundance_percent": 99.632, "tests_on_radicals": {"with s-like spin": {"all_electron_a_in_HSE06_MHz": 127, "VASP's_error_percent": {"HSE06": 2, "r²SCAN": 13, "PBEsol": 5}}, "with pure p spin": {"all_electron_a_in_HSE06_MHz": 26.2, "VASP's_error_percent": {"HSE06": 6, "r²SCAN": 67, "PBEsol": 22}}, "VASP's_error_in_b_in_HSE06_percent": 3}}}, "about_the_shells": "No symmetry was imposed on the runs. The approximate point group has those of the crystal's operations that keep the nearby atoms within 0.07 Å (0.2 Å in a flexible network, if its bonds match), and the main spins and their couplings within 15%, in HSE06 or on a mesh if one was run. Spins and tensors are averaged over it, since the supercell and its k-point often have less symmetry than the defect. Where they split like nuclei by more than that, the group found is too low. A shell is the nuclei of one element that lie about as far from the defect's middle and whose principal values match within about 5% of the largest, by symmetry or by chance. Its values are their mean, and its place, neighbours and axis are those of one of them. Only the defect's own atoms, those with the most spin and the most strongly coupled are given, and none that lies nearly as close to the defect's image in the next cell. The values are for one frozen structure, whose spin can be gathered on fewer atoms than ESR finds. A real centre that hops or tunnels between like distortions shows their average, and one on another of the host's sites may differ.", "approximate_point_group": "Cs", "shells": [{"nucleus": "¹⁷⁷Hf", "count": 2, "role": "the defect's own and the one with the most spin in HSE06", "place_Å": "-0.71 -1.23 0.00", "neighbours": "5 N at 2.04 to 2.93 Å", "spin_on_each_atom": {"HSE06": 0.25, "DD-PBE0": 0.249, "r²SCAN": 0.245, "PBEsol": 0.248, "PBEsol on the mesh": 0.244}, "spin_in_its_sphere_in_HSE06": {"s": 0.001, "p": 0.004, "d": 0.173}, "axial_b_MHz": {"HSE06": -6.74, "DD-PBE0": -6.87, "r²SCAN": -5.73, "PBEsol": -7.52, "PBEsol on the mesh": -7.75}, "principal_values_in_HSE06_MHz": [-12.0, 11.1, 5.35], "axis_of_b_in_HSE06": "0.72 -0.68 0.13"}, {"nucleus": "²⁷Al", "count": 1, "place_Å": "-2.59 1.51 0.14", "from_the_nearest_atom_with_the_most_spin_Å": 3.32, "neighbours": "4 N at 1.77 to 1.90 Å", "spin_on_each_atom": {"HSE06": 0.01, "DD-PBE0": 0.01, "r²SCAN": 0.011, "PBEsol": 0.009, "PBEsol on the mesh": 0.009}, "spin_in_its_sphere_in_HSE06": {"s": 0.004, "p": 0.005, "d": 0.001}, "isotropic_a_MHz": {"HSE06": 39.8, "DD-PBE0": 40.0, "r²SCAN": 43.1, "PBEsol": 33.7, "PBEsol on the mesh": 30.5}, "axial_b_MHz": {"HSE06": 2.5, "DD-PBE0": 2.51, "r²SCAN": 2.63, "PBEsol": 2.3, "PBEsol on the mesh": 2.19}, "principal_values_in_HSE06_MHz": [44.8, 37.4, 37.2], "axis_of_b_in_HSE06": "0.85 -0.49 -0.19", "quadrupole_coupling_eQVzz/h_MHz": {"HSE06": -5.09, "DD-PBE0": -5.1, "r²SCAN": -4.84, "PBEsol": -4.73, "PBEsol on the mesh": -5.11}, "η_in_HSE06": 0.8}, {"nucleus": "²⁷Al", "count": 2, "place_Å": "0.66 3.23 2.62", "from_the_nearest_atom_with_the_most_spin_Å": 3.3, "neighbours": "4 N at 1.86 to 1.90 Å", "spin_on_each_atom": {"HSE06": 0.007, "DD-PBE0": 0.007, "r²SCAN": 0.007, "PBEsol": 0.008, "PBEsol on the mesh": 0.008}, "spin_in_its_sphere_in_HSE06": {"s": 0.002, "p": 0.003, "d": 0.001}, "isotropic_a_MHz": {"HSE06": 17.1, "DD-PBE0": 17.3, "r²SCAN": 18.2, "PBEsol": 17.4, "PBEsol on the mesh": 18.0}, "axial_b_MHz": {"HSE06": 1.3, "DD-PBE0": 1.31, "r²SCAN": 1.36, "PBEsol": 1.32, "PBEsol on the mesh": 1.4}, "principal_values_in_HSE06_MHz": [19.7, 15.9, 15.7], "axis_of_b_in_HSE06": "-0.20 0.98 0.03", "quadrupole_coupling_eQVzz/h_MHz": {"HSE06": 2.26, "DD-PBE0": 2.26, "r²SCAN": 2.19, "PBEsol": 2.11, "PBEsol on the mesh": 2.11}, "η_in_HSE06": 0.88}, {"nucleus": "²⁷Al", "count": 2, "place_Å": "0.68 -4.11 0.13", "from_the_nearest_atom_with_the_most_spin_Å": 3.2, "neighbours": "4 N at 1.80 to 1.90 Å", "spin_on_each_atom": {"HSE06": 0.004, "DD-PBE0": 0.004, "r²SCAN": 0.004, "PBEsol": 0.003, "PBEsol on the mesh": 0.003}, "spin_in_its_sphere_in_HSE06": {"s": 0.002, "p": 0.002}, "isotropic_a_MHz": {"HSE06": 15.7, "DD-PBE0": 15.8, "PBEsol": 11.8, "PBEsol on the mesh": 9.59}, "axial_b_MHz": {"HSE06": 1.16, "DD-PBE0": 1.17, "r²SCAN": 1.3, "PBEsol": 1.04, "PBEsol on the mesh": 0.91}, "principal_values_in_HSE06_MHz": [18.0, 14.7, 14.4], "axis_of_b_in_HSE06": "0.04 0.98 -0.21", "quadrupole_coupling_eQVzz/h_MHz": {"HSE06": 4.12, "DD-PBE0": 4.13, "r²SCAN": 3.98, "PBEsol": 3.95, "PBEsol on the mesh": 4.09}, "η_in_HSE06": 0.66}, {"nucleus": "²⁷Al", "count": 1, "place_Å": "-0.93 0.54 -2.43", "from_the_nearest_atom_with_the_most_spin_Å": 3.01, "neighbours": "4 N at 1.83 to 1.91 Å", "spin_on_each_atom": {"HSE06": 0.044, "DD-PBE0": 0.044, "r²SCAN": 0.047, "PBEsol": 0.036, "PBEsol on the mesh": 0.033}, "spin_in_its_sphere_in_HSE06": {"s": 0.001, "p": 0.003, "d": 0.007}, "isotropic_a_MHz": {"HSE06": 9.45, "DD-PBE0": 9.73, "r²SCAN": 7.89, "PBEsol": 14.4, "PBEsol on the mesh": 12.8}, "axial_b_MHz": {"HSE06": 1.49, "DD-PBE0": 1.49, "r²SCAN": 1.48, "PBEsol": 1.26, "PBEsol on the mesh": 1.2}, "principal_values_in_HSE06_MHz": [12.4, 8.48, 7.45], "axis_of_b_in_HSE06": "0.87 -0.50 0.01", "quadrupole_coupling_eQVzz/h_MHz": {"HSE06": -2.76, "DD-PBE0": -2.76, "r²SCAN": -2.65, "PBEsol": -2.64, "PBEsol on the mesh": -2.57}, "η_in_HSE06": 0.16}, {"nucleus": "²⁷Al", "count": 2, "place_Å": "0.65 3.26 -2.39", "from_the_nearest_atom_with_the_most_spin_Å": 3.14, "neighbours": "4 N at 1.86 to 1.90 Å", "spin_on_each_atom": {"HSE06": 0.003, "DD-PBE0": 0.003, "r²SCAN": 0.003, "PBEsol": 0.004, "PBEsol on the mesh": 0.003}, "spin_in_its_sphere_in_HSE06": {"s": 0.001, "d": 0.001}, "isotropic_a_MHz": {"HSE06": 10.7, "DD-PBE0": 10.8, "r²SCAN": 11.0, "PBEsol": 11.0, "PBEsol on the mesh": 10.3}, "axial_b_MHz": {"HSE06": 0.17, "DD-PBE0": 0.17, "r²SCAN": 0.18, "PBEsol": 0.2, "PBEsol on the mesh": 0.2}, "principal_values_in_HSE06_MHz": [11.1, 10.6, 10.5], "axis_of_b_in_HSE06": "0.09 0.71 -0.70", "quadrupole_coupling_eQVzz/h_MHz": {"HSE06": 1.24, "DD-PBE0": 1.23, "r²SCAN": 1.15, "PBEsol": 1.16, "PBEsol on the mesh": 1.12}, "η_in_HSE06": 0.89}, {"nucleus": "¹⁴N", "count": 1, "place_Å": "-1.21 0.71 -0.62", "from_the_nearest_atom_with_the_most_spin_Å": 2.09, "neighbours": "2 Al at 1.77 to 1.83 Å and 2 Hf at 2.09 Å", "spin_on_each_atom": {"HSE06": 0.055, "DD-PBE0": 0.055, "r²SCAN": 0.061, "PBEsol": 0.049, "PBEsol on the mesh": 0.045}, "spin_in_its_sphere_in_HSE06": {"s": 0.001, "p": 0.018}, "isotropic_a_MHz": {"HSE06": 1.26, "DD-PBE0": 1.26, "r²SCAN": 4.79, "PBEsol": -0.13, "PBEsol on the mesh": -0.05}, "core's_part_of_a_in_HSE06_MHz": -1.49, "axial_b_MHz": {"HSE06": 1.96, "DD-PBE0": 1.96, "r²SCAN": 2.01, "PBEsol": 1.73, "PBEsol on the mesh": 1.64}, "principal_values_in_HSE06_MHz": [5.19, -0.73, -0.67], "axis_of_b_in_HSE06": "-0.45 0.26 0.85", "quadrupole_coupling_eQVzz/h_MHz": {"HSE06": -0.77, "DD-PBE0": -0.77, "r²SCAN": -0.72, "PBEsol": -0.7, "PBEsol on the mesh": -0.81}, "η_in_HSE06": 0.91}, {"nucleus": "²⁷Al", "count": 2, "place_Å": "-0.92 4.14 0.11", "from_the_nearest_atom_with_the_most_spin_Å": 3.34, "neighbours": "4 N at 1.85 to 1.91 Å", "spin_on_each_atom": {"HSE06": 0.003, "DD-PBE0": 0.003, "r²SCAN": 0.003, "PBEsol": 0.004, "PBEsol on the mesh": 0.005}, "spin_in_its_sphere_in_HSE06": {"p": 0.001}, "isotropic_a_MHz": {"HSE06": 4.29, "DD-PBE0": 4.32, "r²SCAN": 5.09, "PBEsol": 5.29, "PBEsol on the mesh": 5.12}, "axial_b_MHz": {"HSE06": 0.29, "DD-PBE0": 0.29, "r²SCAN": 0.32, "PBEsol": 0.37, "PBEsol on the mesh": 0.4}, "principal_values_in_HSE06_MHz": [4.87, 4.28, 3.71], "quadrupole_coupling_eQVzz/h_MHz": {"HSE06": -3.17, "DD-PBE0": -3.17, "r²SCAN": -3.06, "PBEsol": -2.98, "PBEsol on the mesh": -2.96}, "η_in_HSE06": 0.95}], "agreement_between_methods": {"about": "Each is against HSE06. The overlap is 1 − Σ|s − s′|/Σ(|s| + |s′|) over all atoms, and is 1 where their spins are the same. The counts and the mean are over the shells above that have a principal value of 5 MHz or more in HSE06, and the mean is of the changes' sizes, in the principal value whose axis lies nearest to that of HSE06's largest. DD-PBE0 has nearly HSE06's share of exact exchange in this host, so their agreement is little test.", "DD-PBE0": {"overlap_of_the_atoms'_spins": 1.0, "shells_with_the_same_sign_of_a": "7 of 7", "same_strongest_shell": true, "mean_change_in_the_largest_principal_value_percent": 1}, "r²SCAN": {"overlap_of_the_atoms'_spins": 0.96, "shells_with_the_same_sign_of_a": "6 of 7", "same_strongest_shell": true, "mean_change_in_the_largest_principal_value_percent": 17}, "PBEsol": {"overlap_of_the_atoms'_spins": 0.95, "shells_with_the_same_sign_of_a": "6 of 7", "same_strongest_shell": true, "mean_change_in_the_largest_principal_value_percent": 25}}, "host_crystal": {"space_group": "P6_3mc", "primitive_cell_Å": ["3.1071 0.0000 0.0000", "-1.5536 2.6908 0.0000", "0.0000 0.0000 4.9789"], "supercell_matrix": [[-4, 0, 0], [1, -2, 2], [2, 5, 0]], "nearest_image_Å": 12.4}, "run_times": ["a rough start in PBEsol or PBEsol+U, an HSE06 relaxation, and the couplings in HSE06 and then in the three other methods, and in PBEsol on a mesh, in VASP (160 atoms): 2,764 s on 16 vCPUs (Intel Xeon)."]}